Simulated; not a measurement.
{"formula": "Cu2AlBS4", "space_group": "I-4", "property": "point defect", "of": {"defect": "Be on B's site"}, "method": {"name": "r²SCAN supercell at one k-point, searched from several starting structures in PBEsol, corrected for its size, and set against HSE06's band edges", "program": "VASP 6.6.1, with our DFT code for the band edges and the permittivity, and pydefect 0.10.1 for the correction", "known_error": "Twenty-four acceptors' levels were 0.26 eV from measured ones on average, and mostly too deep; formation energies were 0.5 eV off for Schottky and Frenkel pairs, nearly all in halides, and a like calculation of neutral oxygen vacancies was 0.8 eV off."}, "notes": ["Charges from +1 to −1 were calculated, in a supercell of 48 atoms whose images lie 9.5 Å apart. There, at one mean-value k-point, away from Γ, VASP relaxed eight defect structures with PBEsol, and then, with r²SCAN, the best at each charge that the defect held. A relaxation stops, often at its first step in the second functional, once it is predicted to gain under 4 meV more in the first or 8 meV in the second, and that gain is counted. One that runs out of steps may have up to 50 meV left. The size correction (after Kumagai and Oba) uses a static permittivity of 8.5.", "The remaining notes are on the crystal's structure and ground state.", "r²SCAN puts Cu's and Ag's filled d levels too high, so such a compound's gap is typically 0.6 to 1.1 eV too narrow, and can close."], "caution": "Some of these results are doubtful; see the notes after them.", "values": {"host_band_gap_eV": 3.0, "stable_charges": [0, -1], "further_charges_may_be_stable": true, "transition_levels": [{"charges": "0/-1", "above_valence_band_eV": 0.88, "below_conduction_band_eV": 2.12}], "formation_energy_with_fermi_level_at_valence_band_top_eV": {"0": 0.33, "-1": 1.21}, "formation_energy_with_fermi_level_in_mid_gap_eV": -0.29, "growth_for_these_energies": {"favours_the_defect": "most", "chemical_potentials_from_elements_at_0_K_eV": {"Be": -1.73, "B": -0.35}, "in_equilibrium_with": ["the phases into which the crystal would decompose, in its place", "solid CuBS₂ from the Materials Project", "solid BeS from the Materials Project", "solid Cu₃BS₄ from Alexandria"]}, "unpaired_electrons": {"0": 1, "-1": 0}}, "structure": {"cell": {"a": 5.122, "c": 9.85}, "sites": [["Cu", "2a", 0, 0, 0], ["Cu", "2c", 0, 0.5, 0.25], ["Al", "2b", 0, 0, 0.5], ["B", "2d", 0, 0.5, 0.75], ["S", "8g", 0.2192, 0.2794, 0.6362]], "relaxed_in": "r²SCAN", "starting_structure": "a calculated one, made by putting other elements into a structure from the Materials Project or the Crystallography Open Database and relaxing it with the learned potential PET-OMat"}, "ground_state": {"method": "r²SCAN", "program": "our DFT code", "energy_above_hull_meV_per_atom": 12, "magnetic_order": "none"}, "notes_on_the_results": {"notes": ["Aligned by the mean electrostatic potential, HSE06's valence-band top lies 0.76 eV below r²SCAN's, and its conduction-band bottom 0.08 eV above r²SCAN's, whose gap is 2.16 eV with the supercell's settings. Unless it is said below, a deep level stays put while those edges move, so its depth changes by that edge's shift.", "It isn't clear whether one of its orbitals shifts with a band edge from r²SCAN to HSE06, which leaves its donor level (between 2.60 and 3.00 eV below the conduction-band bottom) unsettled.", "At a charge of −1, it has 4 S at 2.08 Å, where B had 4 S at 1.95 Å. At a charge of 0, with one unpaired electron and 54% of the atoms' spin on seven Cu, it has 4 S at 2.08 Å, where B had 4 S at 1.95 Å. At a charge of +1, it has 4 S at 2.09 Å, where B had 4 S at 1.95 Å.", "These energies put the crystal 12 meV per atom above its competing phases of other formulas, which is within the functional's error, so it is taken as level with them, which narrows the chemical potentials' range or fixes them.", "The following capture's numbers are only for information, and aren't settled, since its level may in truth be shallow. At a charge of 0 the defect can capture an electron from the conduction-band bottom, which frees 2.12 eV. The atoms then move, by 0.5 amu^½ Å in mass-weighted distance, and give 0.07 eV to phonons, so the emission peaks at 2.06 eV. Of that relaxation, 0.05 eV is the correction for the cell's size, mostly for the ions' polarisation beyond it. The motion and its forces are only those within the cell. They relax too little within the cell for the phonons' energy to be told from noise, but by a classical estimate the band is 0.14 eV wide at half its height at 300 K. As it came, that energy is 42 meV, for a Huang–Rhys factor of 1.6, which is only for information. The two states' parabolas cross 16.1 eV up, which is the classical barrier to capture without light. Any error in HSE06's gap passes into these energies.", "The energy at a charge of +1 turns on whether one of its orbitals shifts with a band edge from r²SCAN to HSE06, so neither that nor its levels are settled. Whether a charge more positive than 0 is stable isn't known, since that turns on an energy that this method can't give.", "These numbers aren't settled, and are only for information. With the Fermi level at the valence-band top, the formation energy came out at −0.07 eV at a charge of +1. Counted from the valence-band top, the runs put the level (+1/0) at 0.40 eV.", "With the Fermi level less than 1.79 eV below the conduction-band bottom its energy is below zero, so it would form until it had pushed the Fermi level back.", "The depth of the level (0/−1) is nearly all the valence-band top's move to HSE06's and the size correction, so it may in truth be shallow. This Be has no valence electron left to give once the defect's charge is −1, so at +1 the further holes are on the host's atoms. Only the nearest neighbours are listed, so longer bonds may be left out. HSE06 often makes so wide a gap too narrow, by a few tenths of an eV or, in the widest, by over 2 eV, so levels may lie further from one edge or both than is given, and one just inside the true gap may be missed. The edges' error also passes into the formation energies of charged states, and of those with a shallow or localised carrier."]}, "run_times": {"this_property": ["Our DFT code, r²SCAN single point (8 atoms, 75 k-points): 6 s on 4 vCPUs (AMD EPYC).", "Our DFT code, HSE06 single point with band energies (8 atoms, 75 k-points, bands at 4 k-points): 32 s on 16 vCPUs (AMD EPYC).", "Our DFT code, r²SCAN single point with band energies (8 atoms, 128 k-points, bands at 4 k-points): 6 s on 4 vCPUs (AMD EPYC).", "Our DFT code, r²SCAN DFPT Γ-point phonons, permittivity and Born charges with their ground state (8 atoms, 128 k-points, further k-points of its own for the field's response): 17 s on 16 vCPUs (AMD EPYC).", "pydefect, finite-size charge corrections, 10 runs: 2 to 3 s each on 4 vCPUs (AMD EPYC), summing to 24 s.", "Its runs, timed or not, include those on the perfect crystal, and any on an element, but not those behind its hull of competing phases."]}}